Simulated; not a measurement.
{"material": "Ti on CdSe(10-10)", "family": "semiconductors under one contact", "design": {"semiconductor": "CdSe", "face": "(10-10)", "contact": "Ti"}, "name": "Ti on CdSe(10-10)", "semiconductor": "CdSe", "semiconductor_face": "(10-10)", "contact": "Ti", "contact_structure": "hcp", "contact_space_group": "P6_3/mmc", "spin": "none, so any magnetic order is left out", "terminating_element": null, "segregated_element": null, "method": "Periodic cells of alternating semiconductor and contact, each with two interfaces and its own orientation of the contact, which takes the strain. The learned potential PET-MAD chose each cell's endings and arrangement. Our DFT code then relaxed all but the semiconductor's middle in r²SCAN (PAW, 480 eV). A barrier joins r²SCAN's Fermi level to the bulk's HSE06 band edges through the electrostatic potential in that middle, with spin–orbit coupling in the valence edge. It and the interface energy are means of the cell's two interfaces. The interface energy is against the bulk semiconductor and the strained contact, whose strain energy is the learned potential's, at the chemical potentials given, which are in the middle of any range that is left free, and against the pure element for any added atoms. That with no reservoir has each cell at the potentials that favour it least, of those that the two crystals allow. A relaxation has settled once its forces are under 0.12 eV/Å and the next step promises under 0.03 eV, or once they are under 0.35 eV/Å and two steps have gained under 0.03 eV.", "check_against_measurements": {"summary": "The calculated electron barriers were compared with 84 published values, for cleanly laid metals and a few silicides on 16 semiconductors, and their difference between two semiconductors under one contact was 0.42 eV off (root mean square), or 0.38 eV without two partly finished cases. Diamond, SiC, GaN and ZnO were then set aside, as their barriers had been 0.6 to 1.2 eV off in separate checks of changing the contact, and on the other eleven it was 0.30 eV off, against 0.58 eV for predicting none, with barriers that were 0.16 eV too low on average, and nearly 0.4 eV on ZnS, ZnTe and CdTe. The difference between two contacts on one III–V crystal was worse than predicting none, and so was that between two nitrides or other such compounds on Si or Ge. On Ge, counting a later comparison, six of the seven contacts that were calculated under 0.35 eV measure 0.49 to 0.60. The ordered alloys, InAs, GaSb, AlSb, AlP, BP, BAs, BeTe, CdSe, the polar faces of CdS, compound contacts on any of these but Si and Ge, hole barriers, interface energies and the effect of changing the face are unchecked.", "properties": {"electron barrier": {"bar": "missed, with an error in a change of 0.42 eV, against a bar of 0.40 and 1.50 for predicting no change, once two partly finished cases are counted", "least_change_taken_as_resolved": "0.45 eV"}}, "failed": {"a barrier's change between two contacts on one III–V crystal": "an error in a change of 0.22 eV, against a bar of 0.40 and 0.17 for predicting no change", "a barrier's change between two nitrides or other such compounds on Si or Ge": "an error in a change of 0.36 eV, against a bar of 0.40 and 0.26 for predicting no change"}}, "notes": ["every interface is clean and at 0 K; the search lets the outer 3 to 4 Å of each crystal mix, which for a reactive metal can take up most or all of the contact, as that may be only 11 Å thick", "the search is short and can miss the lowest arrangement, and the barriers have no image lowering or band bending", "the k-mesh is shifted to leave out the zone's centre, so states at a band's very edge aren't sampled; a negative barrier means that the Fermi level lies in the band, and its size is rough", "VASP supplied the band edges' small steps from the k-mesh to the true extrema, and the spin–orbit shift"], "caution": "Some of these results are doubtful; see the notes after them.", "electron_barrier_eV": -0.28, "hole_barrier_eV": 1.7, "hse06_band_gap_eV": 1.41, "interface_energy_J_per_m2": -0.68, "interface_energy_with_no_reservoir_J_per_m2": -0.08, "values_are": "means over the cells", "cells_without_a_result": 0, "barrier_standard_error_eV": 0.43, "barrier_standard_error_is": "from the difference between a cell's two interfaces", "chemical_potentials_against_the_elements_eV": {"Cd": -0.76, "Se": -0.76, "Ti": 0.0}, "cells": [{"contact_face": "(10-11)", "contact_strains_percent": [4.6, -5.2], "area_angstrom2": 61.6, "formula": "Cd24Se30Ti46", "electron_barrier_eV": -0.28, "hole_barrier_eV": 1.7, "interface_energy_J_per_m2": -0.68, "rough_electron_barriers_at_the_semiconductors_upper_and_lower_faces_from_the_field_in_its_middle_eV": [0.15, -0.71], "k_mesh": [4, 4, 1], "largest_force_eV_per_angstrom": 0.08, "relaxation_settled": true, "thickest_mixed_layer_angstrom": 1.1, "contact_atoms": 46, "contact_atoms_over_3.6_angstrom_from_the_semiconductors": 24, "structure_from_the_learned_potential": {"lattice_angstrom": [[0.0, 7.089, 0.0], [-8.692, 0.0, 0.0], [-2.698, -3.227, 37.438]], "species": ["Ti", "Ti", "Ti", "Ti", "Ti", "Ti", "Ti", "Ti", "Se", "Se", "Se", "Ti", "Ti", "Ti", "Ti", "Ti", "Se", "Se", "Cd", "Cd", "Se", "Cd", "Cd", "Se", "Cd", "Se", "Cd", "Se", "Cd", "Se", "Cd", "Se", "Cd", "Se", "Cd", "Se", "Cd", "Se", "Cd", "Se", "Cd", "Se", "Cd", "Se", "Cd", "Se", "Cd", "Se", "Cd", "Se", "Cd", "Se", "Cd", "Se", "Cd", "Se", "Cd", "Se", "Se", "Cd", "Cd", "Se", "Cd", "Se", "Se", "Ti", "Ti", "Se", "Se", "Ti", "Ti", "Ti", "Ti", "Ti", "Ti", "Ti", "Ti", "Ti", "Ti", "Ti", "Ti", "Ti", "Ti", "Ti", "Ti", "Ti", "Ti", "Ti", "Ti", "Ti", "Ti", "Ti", "Ti", "Ti", "Ti", "Ti", "Ti", "Ti", "Ti", "Ti"], "cartesian_positions_angstrom": [[-8.129, 6.764, -15.174], [-6.114, 4.796, -15.152], [-3.762, 3.152, -14.933], [-1.709, 1.271, -14.818], [-5.491, 0.699, -14.898], [-7.758, 2.431, -14.901], [-1.016, 4.375, -14.772], [-3.374, 6.105, -14.788], [-5.721, 2.84, -13.232], [-7.899, 5.298, -12.984], [-2.808, 4.454, -12.772], [-1.379, 6.632, -12.632], [-5.208, 5.578, -12.729], [-7.267, 0.789, -12.648], [-3.881, 1.084, -12.631], [-1.005, 2.516, -12.452], [-5.566, 0.143, -10.819], [-2.175, 0.931, -10.726], [-7.474, 2.832, -10.552], [-1.409, 3.963, -10.083], [-6.572, 4.226, -8.377], [-2.163, 0.121, -8.087], [-6.454, 6.887, -8.236], [-2.244, 4.571, -7.757], [-8.623, 3.527, -6.837], [-8.58, 0.853, -7.0], [-4.523, 3.491, -6.854], [-4.396, 0.852, -6.921], [-4.346, 7.088, -4.391], [-4.346, 4.424, -4.391], [-8.692, 7.088, -4.391], [-8.692, 4.424, -4.391], [-6.519, 3.544, -3.136], [-6.519, 0.879, -3.136], [-2.173, 3.544, -3.136], [-2.173, 0.879, -3.136], [-2.173, 7.088, -0.627], [-2.173, 4.424, -0.627], [-6.519, 7.088, -0.627], [-6.519, 4.424, -0.627], [-4.346, 3.544, 0.627], [-4.346, 0.879, 0.627], [-8.692, 3.544, 0.627], [-8.692, 0.879, 0.627], [-8.692, 7.088, 3.136], [-8.692, 4.424, 3.136], [-4.346, 7.088, 3.136], [-4.346, 4.424, 3.136], [-2.173, 3.544, 4.391], [-2.173, 0.879, 4.391], [-6.519, 3.544, 4.391], [-6.519, 0.879, 4.391], [-6.452, 7.063, 6.862], [-6.617, 4.4, 6.89], [-2.164, 7.074, 6.892], [-2.106, 4.405, 6.926], [-4.356, 3.569, 7.946], [-8.649, 0.905, 8.123], [-4.326, 0.916, 8.215], [-0.019, 3.558, 8.545], [-8.423, 6.008, 9.785], [-5.066, 4.734, 10.333], [-4.488, 0.212, 10.774], [-1.96, 2.021, 11.556], [-7.066, 2.138, 11.518], [-0.234, 3.959, 11.668], [-4.589, 2.896, 11.9], [-2.217, 5.512, 12.064], [-7.312, 5.95, 12.725], [-4.712, 5.353, 13.083], [-8.723, 1.258, 13.345], [-2.896, 0.501, 13.494], [-5.737, 0.927, 13.507], [-2.416, 3.447, 13.673], [-7.116, 3.519, 13.676], [-0.722, 5.653, 14.112], [-6.943, 5.689, 15.474], [-4.988, 3.432, 15.028], [-3.079, 2.114, 15.997], [-1.074, 0.523, 15.749], [-0.425, 3.4, 15.731], [-4.604, 6.912, 15.739], [-7.012, 1.497, 15.868], [-2.711, 4.979, 15.926], [-7.111, 3.802, 17.776], [-0.448, 5.625, 17.581], [-2.838, 0.05, 17.979], [-4.907, 1.94, 18.015], [-0.126, 1.478, 18.153], [-2.186, 3.33, 18.223], [-4.585, 4.836, 17.895], [-6.572, 6.73, 18.108], [-0.246, 3.579, 20.109], [-2.587, 5.365, 20.112], [-4.64, 0.042, 20.288], [-6.824, 1.795, 20.172], [-2.053, 1.232, 20.344], [-4.21, 3.008, 20.435], [-6.284, 4.803, 20.336], [-8.515, 6.528, 20.246]]}, "structure_relaxed_in_r2scan": {"lattice_angstrom": [[0.0, 7.089, 0.0], [-8.692, 0.0, 0.0], [-2.629, -3.222, 37.405]], "species": ["Ti", "Ti", "Ti", "Ti", "Ti", "Ti", "Ti", "Ti", "Se", "Se", "Se", "Ti", "Ti", "Ti", "Ti", "Ti", "Se", "Se", "Cd", "Cd", "Se", "Cd", "Cd", "Se", "Cd", "Se", "Cd", "Se", "Cd", "Se", "Cd", "Se", "Cd", "Se", "Cd", "Se", "Cd", "Se", "Cd", "Se", "Cd", "Se", "Cd", "Se", "Cd", "Se", "Cd", "Se", "Cd", "Se", "Cd", "Se", "Cd", "Se", "Cd", "Se", "Cd", "Se", "Se", "Cd", "Cd", "Se", "Cd", "Se", "Se", "Ti", "Ti", "Se", "Se", "Ti", "Ti", "Ti", "Ti", "Ti", "Ti", "Ti", "Ti", "Ti", "Ti", "Ti", "Ti", "Ti", "Ti", "Ti", "Ti", "Ti", "Ti", "Ti", "Ti", "Ti", "Ti", "Ti", "Ti", "Ti", "Ti", "Ti", "Ti", "Ti", "Ti", "Ti"], "cartesian_positions_angstrom": [[-8.193, 6.828, -15.18], [-6.188, 4.882, -15.128], [-3.831, 3.18, -14.994], [-1.762, 1.264, -14.882], [-5.474, 0.685, -14.896], [-7.728, 2.484, -14.934], [-1.032, 4.378, -14.826], [-3.38, 6.088, -14.831], [-5.704, 2.832, -13.22], [-7.921, 5.279, -12.998], [-2.771, 4.441, -12.811], [-1.403, 6.653, -12.579], [-5.24, 5.633, -12.712], [-7.228, 0.743, -12.661], [-3.858, 1.081, -12.614], [-0.898, 2.462, -12.51], [-5.564, 0.184, -10.78], [-2.189, 1.007, -10.686], [-7.464, 2.732, -10.537], [-1.35, 3.959, -10.164], [-6.572, 4.219, -8.359], [-2.166, 0.104, -8.099], [-6.44, 6.875, -8.225], [-2.241, 4.546, -7.813], [-8.64, 3.528, -6.853], [-8.578, 0.845, -6.984], [-4.513, 3.505, -6.87], [-4.388, 0.859, -6.899], [-4.346, 7.088, -4.391], [-4.346, 4.424, -4.391], [-8.692, 7.088, -4.391], [-8.692, 4.424, -4.391], [-6.519, 3.544, -3.136], [-6.519, 0.879, -3.136], [-2.173, 3.544, -3.136], [-2.173, 0.879, -3.136], [-2.173, 7.088, -0.627], [-2.173, 4.424, -0.627], [-6.519, 7.088, -0.627], [-6.519, 4.424, -0.627], [-4.346, 3.544, 0.627], [-4.346, 0.879, 0.627], [-8.692, 3.544, 0.627], [-8.692, 0.879, 0.627], [-8.692, 7.088, 3.136], [-8.692, 4.424, 3.136], [-4.346, 7.088, 3.136], [-4.346, 4.424, 3.136], [-2.173, 3.544, 4.391], [-2.173, 0.879, 4.391], [-6.519, 3.544, 4.391], [-6.519, 0.879, 4.391], [-6.449, 7.058, 6.889], [-6.609, 4.403, 6.87], [-2.175, 7.065, 6.906], [-2.082, 4.405, 6.906], [-4.335, 3.607, 7.961], [-8.658, 0.918, 8.079], [-4.322, 0.933, 8.218], [0.014, 3.572, 8.594], [-8.519, 6.069, 9.812], [-5.119, 4.706, 10.325], [-4.472, 0.19, 10.785], [-1.966, 2.017, 11.586], [-7.076, 2.059, 11.508], [-0.165, 3.932, 11.636], [-4.594, 2.883, 11.916], [-2.17, 5.515, 11.991], [-7.298, 5.945, 12.721], [-4.688, 5.316, 13.046], [-8.742, 1.263, 13.431], [-2.908, 0.453, 13.521], [-5.713, 0.945, 13.545], [-2.464, 3.481, 13.664], [-7.101, 3.523, 13.634], [-0.735, 5.643, 14.088], [-6.957, 5.658, 15.451], [-5.032, 3.414, 15.093], [-3.077, 2.103, 15.969], [-1.064, 0.449, 15.806], [-0.387, 3.401, 15.719], [-4.674, 6.941, 15.864], [-7.059, 1.482, 15.872], [-2.756, 4.98, 15.886], [-7.112, 3.791, 17.801], [-0.478, 5.593, 17.633], [-2.839, 0.048, 17.973], [-4.912, 1.931, 18.001], [-0.123, 1.5, 18.141], [-2.207, 3.292, 18.224], [-4.564, 4.801, 17.926], [-6.597, 6.753, 18.119], [-0.249, 3.622, 20.094], [-2.568, 5.403, 20.108], [-4.652, 0.037, 20.238], [-6.834, 1.817, 20.103], [-1.988, 1.268, 20.33], [-4.152, 3.062, 20.386], [-6.286, 4.809, 20.329], [-8.502, 6.551, 20.239]]}}], "notes_on_the_results": {"notes": ["in cell 1 the two interfaces together are rich in the semiconductor's anions, as the search could choose among a face's endings and add atoms; a real contact with fewer to draw on could have another barrier", "at electron barriers under 0.16 eV the Fermi level is inside r²SCAN's own conduction band, whose electrons may hold the barrier up", "a negative interface energy may mean that the two crystals gain by reacting, or may come from where a free chemical potential was put in its range. The barrier is that of the arrangements found, and another search could give a different one", "the search could add or remove atoms at the chemical potentials given, as if from a reservoir, and the interface energy includes what that gained; had the two crystals been their only source, with pure elements left over, the same cells would give −0.08 J/m², or less if those elements reacted in turn", "the calculated gap is 0.2 to 0.4 eV narrower than the measured one"]}, "run_times": ["structure search with the learned potential PET-MAD (100 atoms): 685 s on 16 vCPUs (AMD EPYC).", "r²SCAN relaxation in our DFT code (100 atoms): 235 s on 16 vCPUs (Intel Xeon).", "r²SCAN single point in our DFT code (100 atoms): 1,679 s on 16 vCPUs (Intel Xeon)."]}